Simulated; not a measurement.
{"formula": "InP", "space_group": "P6_3mc", "property": "Bader charges", "method": {"name": "r²SCAN+rVV10, with Bader's analysis of the density", "program": "our DFT code", "known_error": "In our tests on over 100 crystals, our DFT code's and VASP's mean charges of an element differed by 0.01 e in the median, and by about 0.3 e at most, in perchlorates, where our DFT code's match a calculation with all the electrons."}, "notes": ["A Bader charge is not an oxidation state: in a salt it's usually smaller, and in an alloy it also counts how the atoms share the space.", "Our own script averages the atoms' charges, and gives any maximum of the density on a bond between two like atoms of a non-metal or metalloid to those atoms.", "The remaining notes are on the crystal's structure and ground state.", "The gap in r²SCAN+rVV10 is typically 20 to 30% too narrow, by our tests."], "structure": {"cell": {"a": 4.154, "c": 6.821}, "sites": [["In", "2b", "1/3", "2/3", 0], ["P", "2b", "1/3", "2/3", 0.3744]], "relaxed_in": "r²SCAN+rVV10", "starting_structure": "a calculated one from the Open Quantum Materials Database"}, "values": {"mean_charges_e": {"In": 0.97, "P": -0.97}, "mean_basin_volumes_Å3": {"In": 21.3, "P": 29.6}}, "ground_state": {"method": "r²SCAN+rVV10", "program": "our DFT code", "energy_above_hull_meV_per_atom": 0, "magnetic_order": "none"}, "run_times": {"this_property": ["Our DFT code, r²SCAN+rVV10 single point with Bader charges (4 atoms, 486 k-points): 10 s on 4 vCPUs (AMD EPYC)."]}}